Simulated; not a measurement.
{"formula": "Zn", "space_group": "P6_3/mmc", "property": "the optical frequencies, with the atoms that move in each", "method": {"name": "lattice dynamics at Γ, starting from the crystal as relaxed in revTPSS", "program": "VASP 6.6.1", "run_in": "revTPSS", "as_run": ["VASP calculated the vibrations at Γ from displacements in revTPSS, for the relaxed crystal."], "in_general": "The harmonic frequencies at the zone centre of the primitive cell are calculated in the ground state's own method and magnetic order, for a metal or an insulator. They leave out the longitudinal shift, anharmonicity and the rest of the zone, so they can't show that a crystal is stable. Against 15 or more crystals' measurements, r²SCAN's and HSE06's highest frequency was typically 2 or 3% off, more if soft. Our DFT code gives the force constants, or VASP the forces on displaced atoms, from which our own scripts take them. The scripts impose the crystal's symmetry and the acoustic sum rule, and find the modes."}, "notes": ["VASP calculated the vibrations at Γ from displacements in revTPSS, for the relaxed crystal."], "structure": {"cell": {"a": 2.638, "c": 4.584}, "sites": [["Zn", "2c", "1/3", "2/3", 0.25]], "relaxed_in": "revTPSS", "starting_structure": "a measured one from the Crystallography Open Database"}, "values": {"lowest_optical_vibration_at_Γ_in_cm⁻¹": 90, "highest_vibration_at_Γ_without_the_longitudinal_shift_in_cm⁻¹": 186}, "notes_on_the_results": {"notes": ["Optical vibrations at Γ in cm⁻¹: 90 (×2), 186.", "The root mean square of all the frequencies at Γ, with the three acoustic ones as zero, is 92 cm⁻¹."]}, "run_times": {"this_calculation": ["VASP, revTPSS forces in one displaced cell for Γ phonons, 2 runs (2 atoms, 8,750 k-points): 52 s to 2.9 min each on 16 vCPUs."]}}